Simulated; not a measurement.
{"formula": "Sr3ZnTc2O9", "space_group": "P-3m1", "property": "electric field gradients and quadrupole couplings", "method": {"name": "r²SCAN", "program": "dft", "known_error": "In our tests on 74 crystals, none a known magnet or with a U, 83 quadrupole couplings lay typically 10% from the measured ones, but small ones can be far off, and in four salts with nearly degenerate d orbitals Fe's Mössbauer splittings were mostly 1.6 to 3 times too large."}, "notes": ["The gradients are for atoms at rest. Vzz is the tensor's principal value of largest size. A coupling is the size of eQVzz/h, for the isotope's tabulated quadrupole moment Q (Stone, IAEA, INDC(NDS)-0833, 2021). A site's number counts its element's sites in the structure's order.", "The remaining notes are on the crystal's structure and ground state.", "r²SCAN can choose the wrong magnetic order, or give one to a crystal that really has none."], "caution": "Some of these results are doubtful; see the notes after them.", "values": {"sites": {"Sr1": {"Vzz_1e21_V_per_m2": 2.1, "asymmetry": 0.74, "isotope": "87Sr", "quadrupole_coupling_size_MHz": 15.5, "highest_NQR_line_MHz": 2.46}, "Sr2": {"Vzz_1e21_V_per_m2": -1.8, "asymmetry": 0.84, "isotope": "87Sr", "quadrupole_coupling_size_MHz": 13.3, "highest_NQR_line_MHz": 2.08}, "Zn": {"Vzz_1e21_V_per_m2": -0.9, "asymmetry": 0.11, "Vzz_axis": "at 16° to its shortest bond (to O)", "isotope": "67Zn", "quadrupole_coupling_size_MHz": 2.66, "highest_NQR_line_MHz": 0.797}, "Tc": {"Vzz_1e21_V_per_m2": 4.47, "asymmetry": 0.08, "isotope": "99Tc", "quadrupole_coupling_size_MHz": 14.0, "highest_NQR_line_MHz": 2.32}, "O1": {"Vzz_1e21_V_per_m2": 5.88, "asymmetry": 0.43, "isotope": "17O", "quadrupole_coupling_size_MHz": 3.64, "highest_NQR_line_MHz": 1.06}, "O2": {"Vzz_1e21_V_per_m2": 6.12, "asymmetry": 0.48, "isotope": "17O", "quadrupole_coupling_size_MHz": 3.79, "highest_NQR_line_MHz": 1.09}}}, "structure": {"cell": {"a": 5.583, "c": 6.859}, "sites": [["Sr", "1a", 0, 0, 0], ["Sr", "2d", "1/3", "2/3", 0.3446], ["Zn", "1b", 0, 0, 0.5], ["Tc", "2d", "1/3", "2/3", 0.8324], ["O", "3e", 0.5, 0, 0], ["O", "6i", 0.1715, 0.8285, 0.6749]], "relaxed_in": "r²SCAN", "starting_structure": "a calculated one from the Alexandria database"}, "ground_state": {"method": "r²SCAN", "program": "dft", "energy_above_hull_meV_per_atom": 3, "magnetic_order": "antiferromagnetic", "kind_of_order_is_decided_in_this_method": false}, "notes_on_the_results": {"notes": ["The gradients are those of the magnetic state, whose order, uneven filling of the orbitals or slight distortion can give a site a gradient or an asymmetry that the structure's symmetry forbids. Where it makes a site's atoms differ, the largest is given. Vzz runs from +2.42 to +5.88 at O1 and from +4.29 to +6.12 at O2. An NQR line leaves out the hyperfine field of that order, which would split it.", "Where the asymmetry is near 1, Vzz's sign and axis say little.", "The remaining notes are on the crystal's structure and ground state.", "The magnetic order is in doubt, since the runs that ranked the orders may have filled the orbitals differently.", "In its magnetic order, a distortion strains the crystal by up to 1.8% and shifts atoms by up to 0.03 Å, which is averaged out in the structure that is given.", "Without a U, the gap in r²SCAN of a compound with moments on an open d shell can be several times too narrow."]}, "run_times": {"this_property": ["r²SCAN single point with electric field gradients (30 atoms, 120 k-points, spin-polarised): 30 s on 16 vCPUs (Intel Xeon)."]}}